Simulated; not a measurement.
{"formula": "BiWO2", "space_group": "R-3m", "property": "relaxed structure and formation energy", "method": {"name": "r²SCAN+U (U = 3 eV on W)", "program": "dft", "known_error": "On oxides and halides with a U in our tests, it missed measured formation enthalpies by 0.03 eV per atom and volumes by 1% on average. Its competing phases and elements may have used any of our builds. Put on one zero, their energies agreed within 0.13 meV per atom in nine of ten, but about one magnetic run in fifty ended in another state."}, "notes": ["The values with spin–orbit coupling rest on a further run, with no atom moved and the spins started along c. All the others leave it out. Without spin–orbit coupling, the formation energy of a compound of Pb or Bi is probably too low.", "The hull is built from a list of measured and predicted phases of these elements, in the same method. Most of those were relaxed by a learned potential and then loosely by DFT, which in a few left the potential's cell as it was.", "The energies of the metals with a U, and of O₂, F₂ and Cl₂, each have a shift that is fitted to measured formation enthalpies.", "The states at the Fermi level are averaged over about 0.1 eV.", "The formation energy is relative to rhombohedral Bi, W's fitted energy and O₂'s fitted energy.", "Our list of phases has no other structure of this formula, so none was compared.", "The formation energy isn't corrected for spin–orbit coupling.", "The magnetic orders were compared without spin–orbit coupling, which is strong on W, and can change which is lowest.", "r²SCAN+U can choose the wrong magnetic order, or give one to a crystal that really has none."], "caution": "Some of these results are doubtful; see the notes after them.", "values": {"formation_energy_eV_per_atom": -1.186, "energy_above_hull_meV_per_atom": 305, "band_gap_eV": 0.0, "states_at_fermi_level_per_eV_per_atom": 0.13, "unenhanced_sommerfeld_coefficient_mJ_per_K2_per_mol_of_atoms": 0.29, "density_g_per_cm3": 10.72, "volume_Å3_per_atom": 16.44, "magnetic_order": "antiferromagnetic", "kind_of_order_is_decided_in_this_method": false, "net_moment_μB_per_formula_unit": 0.0, "band_gap_with_spin_orbit_eV": 0.0, "states_at_fermi_level_with_spin_orbit_per_eV_per_atom": 0.17, "dimensions_of_bonding": 3, "is_polar": false, "nearest_neighbours_Å": {"W–O": 2.16, "Bi–O": 2.39}, "neighbours": {"Bi": "2 O at 2.39 Å (180° apart) and 6 Bi at 3.38 Å", "W": "6 O at 2.16 Å", "O": "3 W at 2.16 Å and 1 Bi at 2.39 Å"}, "shortest_distances_of_other_pairs_Å": {"W–W": 3.38, "Bi–W": 3.85}, "lowest_mixture_of_other_formulas": [{"formula": "WO2", "space_group": "P4_2/mnm", "share_of_atoms": 0.75, "formation_energy_eV_per_atom": -1.988, "structure_is_from": "the Materials Project"}, {"formula": "Bi", "share_of_atoms": 0.25}], "energy_above_that_mixture_meV_per_atom": 305}, "structure": {"cell": {"a": 3.384, "c": 19.896}, "sites": [["Bi", "3a", 0, 0, 0], ["W", "3b", 0, 0, 0.5], ["O", "6c", 0, 0, 0.1203]], "relaxed_in": "r²SCAN+U (U = 3 eV on W)", "before_relaxation": {"source": "a calculated one from the Alexandria database", "space_group": "R-3m", "cell": {"a": 3.405, "c": 20.17}, "sites": [["Bi", "3a", 0, 0, 0], ["W", "3b", 0, 0, 0.5], ["O", "6c", 0, 0, 0.1186]]}}, "notes_on_the_results": {"notes": ["DFT reaches this structure both by itself and after a learned potential has taken the relaxation's first steps. No distortion of lower symmetry was looked for, except any that an order of spins or orbitals brings, so the crystal may be unstable against one.", "Through its 6 O, W shares edges with 6 W. That count leaves out Bi.", "The magnetic order is undecided, since the lowest states are too close to rank with confidence.", "In its magnetic order, a distortion strains the crystal by up to 0.5% and shifts atoms by up to 0.02 Å, which is averaged out in the structure that is given.", "Occupations of the d shells' natural orbitals, out of 1 for each spin, with U = 3 eV on W: W, majority 0.99, 0.98, 0.93, 0.28, 0.27 and minority 0.24 × 2, 0.09 × 2, 0.08.", "The electrons with a U may settle in several states, and this is the lowest that a search found in this cell.", "A U works against bonds between atoms of Mo or W, and favours moments in their place. In our tests the U stretched the Mo–Mo pairs of four halides 0.6 to 0.7 Å beyond their measured lengths, which r²SCAN alone missed by 0.2 to 0.3. It stretched two other crystals' by 0.2, and left several as they were. In this crystal, atoms of Mo or W have moments, and their polyhedra share edges or faces. Not all such neighbours really bond. But if these do, their moments, their couplings and the gap may be false, and a form with shorter bonds may be more stable. An oxide may also seem much more stable than it is: of 36 with such moments, the U lowered the energy above the hull in 28, and by over 100 meV per atom in 11.", "The crystal comes out as a metal with its U, which suits insulators: a U favours moments, and an order of charges or orbitals that would open a gap can be missed."]}, "run_times": {"relaxation_and_ground_state": ["The learned potential PET-MAD, first guess at the structure, which DFT may not use (4 atoms): 11 s on 4 vCPUs (Intel Xeon).", "r²SCAN+U single point, 15 runs (spin-polarised): from 4 s (4 atoms, 169 k-points) to 23 s (16 atoms, 128 k-points, light settings) on 4 vCPUs, summing to 2.5 min.", "r²SCAN+U single point, 4 runs (spin-polarised): from 6 s (16 atoms, 108 k-points, light settings) to 21 s (8 atoms, 1,600 k-points) on 16 vCPUs (AMD EPYC), summing to 48 s.", "r²SCAN+U single point, 2 runs (16 atoms, spin-polarised): 3 s (400 k-points, light settings) and 4 s (800 k-points) on one H100 GPU.", "r²SCAN+U search for the lowest filling of the orbitals, 3 runs (spin-polarised, light settings): from 2 s to 43 s (both of those: 4 atoms, 49 k-points) on 4 vCPUs (AMD EPYC), summing to 51 s.", "r²SCAN+U relaxation, 3 runs (4 atoms, spin-polarised): from 6 s (256 k-points, 5 steps) to 35 s (722 k-points, 19 steps) on 4 vCPUs (AMD EPYC), summing to 48 s.", "r²SCAN+U relaxation, 4 runs (spin-polarised): from 15 s (4 atoms, 3,200 k-points, 5 steps) to 56 s (8 atoms, 1,600 k-points, 6 steps) on 16 vCPUs (AMD EPYC), summing to 2.1 min.", "r²SCAN+U relaxation (16 atoms, 800 k-points, spin-polarised, 7 steps): 7 s on one H100 GPU.", "r²SCAN+U single point (4 atoms, 338 k-points, light settings): 4 s on 4 vCPUs (Intel Xeon Platinum 8488C).", "r²SCAN+U single point with band energies (16 atoms, 800 k-points, bands at 250 k-points, spin-polarised): 68 s on 16 vCPUs (AMD EPYC).", "r²SCAN+U single point with density of states (16 atoms, 72 k-points, 576-point k-mesh for the density of states, spin-polarised): 2.6 min on 4 vCPUs (AMD EPYC 7R43).", "r²SCAN+U+SOC single point with density of states (16 atoms, 72 k-points, 576-point k-mesh for the density of states): 30 s on one H100 GPU.", "Together these used 93 vCPU-minutes and 45 s of an H100."]}}